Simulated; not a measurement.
{"formula": "Ca5Al2P6", "space_group": "Pbam", "property": "effective masses", "method": {"name": "r²SCAN without spin–orbit coupling or phonons, as the bare bands' conductivity masses, averaged over each edge's carriers at 300 K", "program": "The DFT code and BoltzTraP2 26.3.1", "known_error": "In our tests against HSE06 with spin–orbit coupling, r²SCAN's mean masses were 8% off for the electrons of 12 semiconductors and 13% off for the holes of nine, which were mostly too light."}, "notes": ["A carrier's mass is the harmonic mean over directions.", "The distance to the next band is the least at one k-point, among the states within 0.1 eV of the edge.", "Values are capped at 50 mₑ. A heavier mass is only rough, and the interpolation's noise can make it far too light.", "Coordinates of k are in the reciprocal axes of the conventional cell."], "values": {"electron_mass_mₑ": 0.47, "electron_masses_by_direction_mₑ": {"along c": 0.29, "along b": 0.46, "along a": 1.4}, "electron_density_of_states_mass_mₑ": 0.81, "effective_density_of_conduction_states_at_300_K_per_cm3": 1.8e+19, "conduction_bottom_at": "near k = (0, 0.45, 0)", "distance_to_the_next_conduction_band_eV": 0.0, "hole_mass_mₑ": 0.65, "hole_masses_by_direction_mₑ": {"along c": 0.24, "along b": 2.4, "along a": "over 50"}, "hole_density_of_states_mass_mₑ": 2.8, "effective_density_of_valence_states_at_300_K_per_cm3": 1.2e+20, "valence_top_at": "zone-boundary point k = (0.5, 0.5, 0)", "distance_to_the_next_valence_band_eV": 0.0}, "structure": {"cell": {"a": 11.111, "b": 12.765, "c": 4.026}, "sites": [["Ca", "2a", 0, 0, 0], ["Ca", "4g", 0.0891, 0.2536, 0], ["Ca", "4g", 0.1782, 0.5101, 0], ["Al", "4h", 0.1707, 0.7115, 0.5], ["P", "4g", 0.1592, 0.8134, 0], ["P", "4h", 0.0139, 0.4121, 0.5], ["P", "4h", 0.1594, 0.1008, 0.5]], "relaxed_in": "r²SCAN", "starting_structure": "a calculated one from the Alexandria database"}, "ground_state": {"method": "r²SCAN", "program": "dft", "energy_above_hull_meV_per_atom": 12, "magnetic_order": "none"}, "notes_on_the_results": {"notes": ["The valence band comes within 0.02 eV of its top at a point near k = (0, 0.45, 0) too.", "Holes, whose edge lies at the zone-boundary point k = (0.5, 0.5, 0): 0.24 mₑ along c, 2.38 along b and 67 along a, with a harmonic mean of 0.65. Their band comes within 0.02 eV of that edge at a point near k = (0, 0.45, 0), where the gap counts as direct. Their density-of-states mass, with all bands and valleys, is 2.81 mₑ. Two bands meet at the edge.", "The remaining notes are on the crystal's structure and ground state.", "At its size, the gap in r²SCAN is typically 20 to 40% too narrow, by our tests, and can be under half the real one."]}, "run_times": {"this_property": ["r²SCAN single point with band energies, 6 runs (26 atoms, 48 k-points): from 11 s (bands at 28 k-points) to 41 s (bands at 320 k-points) on 16 vCPUs (AMD EPYC), summing to 3.0 min.", "r²SCAN single point with band energies (26 atoms, 48 k-points, bands at 1 k-point): 24 s on 4 vCPUs (AMD EPYC).", "BoltzTraP2, band interpolation and Boltzmann transport (26 atoms, 6 bands, 476 irreducible k-points): 7 s on 4 vCPUs (AMD EPYC).", "Together these used 49 vCPU-minutes."]}}